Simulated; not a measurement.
{"formula": "Hf6CoPt2", "space_group": "Amm2", "property": "electric field gradients and quadrupole couplings", "method": {"name": "r²SCAN", "program": "dft", "known_error": "These runs use's own PAW data, which differ from the ground state's."}, "notes": ["The gradients are for atoms at rest. Vzz is the tensor's principal value of largest size. A coupling is the size of eQVzz/h, for the isotope's tabulated quadrupole moment Q (Stone, IAEA, INDC(NDS)-0833, 2021). A site's number counts its element's sites in the structure's order.", "Spin–orbit coupling is left out, which can move the gradients at and beside Hf and Pt. In our tests it moved some heavy elements' by next to nothing, and Bi's in Bi₂Se₃ by over half.", "We haven't compared a gradient at Pt with measurement, so the known error doesn't cover it.", "The remaining notes are on the crystal's structure and ground state.", "r²SCAN puts the magnetic metals Cr, Fe and Co too low in energy beside many of their compounds, so one that has been made can seem unstable, most of all where that element is among its competing phases."], "caution": "Some of these results are doubtful; see the notes after them.", "structure": {"cell": {"a": 3.372, "b": 13.681, "c": 7.443}, "sites": [["Hf", "2a", 0, 0, 0], ["Hf", "2b", 0.5, 0, 0.3557], ["Hf", "4d", 0, 0.192, 0.3516], ["Hf", "4e", 0.5, 0.1291, 0.6954], ["Co", "2a", 0, 0, 0.6222], ["Pt", "4e", 0.5, 0.1611, 0.0581]], "relaxed_in": "r²SCAN", "starting_structure": "a calculated one from the Alexandria database"}, "values": {"sites": {"Hf1": {"Vzz_1e21_V_per_m2": -2.42, "asymmetry": 0.67, "isotope": "177Hf", "quadrupole_coupling_size_MHz": 197, "highest_NQR_line_MHz": 40.2}, "Hf2": {"Vzz_1e21_V_per_m2": -6.96, "asymmetry": 0.04, "isotope": "177Hf", "quadrupole_coupling_size_MHz": 567, "highest_NQR_line_MHz": 121}, "Hf3": {"Vzz_1e21_V_per_m2": 14.2, "asymmetry": 0.81, "isotope": "177Hf", "quadrupole_coupling_size_MHz": 1161, "highest_NQR_line_MHz": 231}, "Hf4": {"Vzz_1e21_V_per_m2": 9.99, "asymmetry": 0.33, "isotope": "177Hf", "quadrupole_coupling_size_MHz": 814, "highest_NQR_line_MHz": 173}, "Co": {"Vzz_1e21_V_per_m2": 6.25, "asymmetry": 0.64, "isotope": "59Co", "quadrupole_coupling_size_MHz": 63.5, "highest_NQR_line_MHz": 13.0}, "Pt": {"Vzz_1e21_V_per_m2": 28.7, "asymmetry": 0.86, "Vzz_axis": "along a"}}}, "ground_state": {"method": "r²SCAN", "program": "dft", "energy_above_hull_meV_per_atom": 90, "magnetic_order": "none"}, "notes_on_the_results": {"notes": ["By Löwdin's projections in the DFT code, Pt's d orbitals hold 8.84 electrons, and dxy + dx²−y² − (dxz + dyz)/2 − dz² is −0.11, with z along the axis of Vzz. These counts move charge from anions to cations, so they compare only between sites with like neighbours, and to about 0.03 electron. A positive imbalance makes Vzz more positive, but uneven p orbitals, which aren't counted, often outweigh it.", "The gradient at Pt is what is left of large parts that cancel.", "At Hf1, Hf2, Hf3, Hf4 and Co, a coarser mesh of k-points may change the gradient by up to a quarter, or by 0.04 × 10²¹ V/m² where it is small.", "Where the asymmetry is near 1, Vzz's sign and axis say little."]}, "run_times": {"this_property": ["r²SCAN single point with electric field gradients (9 atoms, 2,304 k-points): 1.7 min on 16 vCPUs (Intel Xeon).", "r²SCAN single point with electric field gradients on a coarser k-mesh as a check (9 atoms, 1,200 k-points): 4.8 min on 4 vCPUs (Intel Xeon).", "r²SCAN single point (9 atoms, 540 k-points): 2.1 min on 4 vCPUs (Intel Xeon).", "Together these used 55 vCPU-minutes."]}}